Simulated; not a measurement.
{"formula": "Rb5KF6", "space_group": "C2/m", "property": "spin–orbit splittings at the band edges", "method": {"name": "r²SCAN with spin–orbit coupling", "program": "dft", "known_error": "In our tests on 11 semiconductors with no atom heavier than tellurium, r²SCAN's split-off energies were typically 5% under the measured ones (in Carrier and Wei, arXiv:cond-mat/0403409), while its gaps are usually too narrow, and its spin splittings have had only one test against measurement (Sakano et al., arXiv:1205.3005)."}, "notes": ["The bands, and so the gap, were made self-consistent with spin–orbit coupling, with no atom moved.", "The crystal has an inversion, which with time reversal keeps every level twofold, so no band's spins are split.", "Coordinates of k are in the reciprocal axes of the conventional cell.", "The remaining notes are on the crystal's structure and ground state.", "The gap of a halide in r²SCAN is typically 25 to 35% too narrow, by our tests."], "structure": {"cell": {"a": 6.842, "b": 11.848, "c": 6.838, "beta": 109.49}, "sites": [["Rb", "2a", 0, 0, 0], ["Rb", "4g", 0, 0.3327, 0], ["Rb", "4h", 0, 0.1666, 0.5], ["K", "2d", 0, 0.5, 0.5], ["F", "4i", 0.2583, 0, 0.7448], ["F", "8j", 0.2435, 0.3382, 0.745]], "relaxed_in": "r²SCAN", "starting_structure": "a calculated one from the Alexandria database"}, "values": {"r²SCAN_gap_without_the_coupling_eV": 6.44, "r²SCAN_gap_with_the_coupling_eV": 6.43, "valence_top_at": "zone-boundary point k = (0.5, 0.5, −0.5)", "conduction_bottom_at": "Γ", "valence_spin_splitting_meV": 0, "valence_spin_splitting_coefficient_α_eV_Å": 0, "conduction_spin_splitting_meV": 0, "conduction_spin_splitting_coefficient_α_eV_Å": 0}, "ground_state": {"method": "r²SCAN", "program": "dft", "energy_above_hull_meV_per_atom": 4, "magnetic_order": "none"}, "notes_on_the_results": {"notes": ["Without the coupling, neither edge is a threefold level that lies clear of the other bands, so no split-off energy is given."]}, "run_times": {"this_property": ["r²SCAN+SOC single point with band energies (12 atoms, 36 k-points, with a search for the band edges over many further k-points): 23 s on 16 vCPUs (Intel Xeon)."]}}